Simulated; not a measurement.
{"formula": "AgAu2F8", "space_group": "P2_1/c", "property": "magnetic ground state among collinear orders", "method": {"name": "r²SCAN", "program": "dft", "known_error": "On insulators without a U in our tests, it told rightly whether a magnet has a net moment or is an antiferromagnet in 124 of 135, missed measured ordered moments by 0.4 μB on average, and gave an order to 9 of 22 that really have none."}, "notes": ["The moments are spins alone, and a site's is that within a sphere whose radius is about 0.4 of its atom's shortest bond.", "A label such as F2 counts that element's sites, in the structure's order.", "The values with spin–orbit coupling rest on a further run, with no atom moved and the spins started along c. All the others leave it out."], "caution": "Some of these results are doubtful; see the notes after them.", "structure": {"cell": {"a": 5.247, "b": 10.977, "c": 7.234, "beta": 130.4}, "sites": [["Ag", "2a", 0, 0, 0], ["Au", "4e", 0.2473, 0.1791, 0.5285], ["F", "4e", 0.0538, 0.7236, 0.7559], ["F", "4e", 0.0964, 0.0277, 0.3425], ["F", "4e", 0.4027, 0.172, 0.2119], ["F", "4e", 0.4624, 0.585, 0.6698]], "relaxed_in": "r²SCAN", "starting_structure": "a measured one from the Crystallography Open Database"}, "values": {"magnetic_order": "ferromagnetic", "kind_of_order_is_decided_in_this_method": false, "net_moment_μB_per_formula_unit": 1.0, "magnetisation_T": 0.073, "site_moments_μB": {"Ag": 0.54, "F2": 0.07, "F4": 0.09}, "with_spin_orbit": {"sizes_of_spin_moments_μB": {"Ag": 0.52}, "net_spin_moment_μB_per_formula_unit": 0.98}, "without_it_on_the_same_k_points": {"sizes_of_spin_moments_μB": {"Ag": 0.54}, "net_spin_moment_μB_per_formula_unit": 1.0}, "list_of_orders": [{"order": "parallel spins", "energy_meV_per_magnetic_atom": 0}, {"order": "spins opposed in all of the Ag–Ag pairs at 5.25 Å, none at 5.54 Å and half at 6.57 Å", "energy_meV_per_magnetic_atom": 0.2}, {"order": "spins opposed in none of the Ag–Ag pairs at 5.25 Å, none at 5.54 Å and half at 6.57 Å", "energy_meV_per_magnetic_atom": 0.2}, {"order": "spins opposed in none of the Ag–Ag pairs at 5.25 Å, none at 5.54 Å and all at 6.57 Å", "energy_meV_per_magnetic_atom": 0.4}]}, "ground_state": {"method": "r²SCAN", "program": "dft", "energy_above_hull_meV_per_atom": 0}, "notes_on_the_results": {"notes": ["By their coarse meshes of k-points, the list's energies can be several meV off.", "The lowest orders that were compared lie within 1 meV per magnetic atom of each other, so in this method the crystal would order only below about 10 K, if at all, unless other pairs of spins couple more strongly.", "The magnetic order is undecided, since the lowest states are too close to rank with confidence. One of them has opposed spins and no net moment, and the values are for another.", "This is the lowest state found from nine collinear starts. The list's distances and energies, per Ag, are from rougher runs with fewer k-points, on the structure relaxed from parallel spins. With the full k-points, and relaxed only where that promised a gain, the best other state of short period lies 0.4 meV per Ag higher. An order that turns over less often, as with two layers up and two down, lies closer to parallel spins, at +0.2 meV per Ag with the full k-points, but isn't counted as the best other state. The gap depends on the order: in r²SCAN and on the same k-points, another state, with opposed spins and no net moment, has a gap that is 0.09 eV wider. The list leaves out further states, from +0.8 up.", "Without a U, the gap in r²SCAN of a compound with moments on an open d shell can be several times too narrow."]}}